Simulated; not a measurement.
{"formula": "SnSbTe3", "space_group": "P2_1/m", "property": "electric field gradients and quadrupole couplings", "method": {"name": "r²SCAN+rVV10", "program": "dft", "known_error": "In our tests on 74 crystals, 83 quadrupole couplings of various elements lay typically 10% from the measured ones, and within 25% four times in five, though small ones can be far off."}, "notes": ["The gradients are for atoms at rest. Vzz is the tensor's principal value of largest size. A coupling is the size of eQVzz/h, for the isotope's tabulated quadrupole moment Q (Stone, IAEA, INDC(NDS)-0833, 2021). A site's number counts its element's sites in the structure's order.", "Spin–orbit coupling is left out, which can move the gradients at and beside Sn, Sb and Te. In our tests it moved some heavy elements' by next to nothing, and Bi's in Bi₂Se₃ by over half."], "caution": "Some of these results are doubtful; see the notes after them.", "structure": {"cell": {"a": 7.295, "b": 4.27, "c": 10.387, "beta": 90.48}, "sites": [["Sn", "2e", 0.0859, 0.25, 0.1882], ["Sb", "2e", 0.41, 0.25, 0.807], ["Te", "2e", 0.0747, 0.25, 0.6462], ["Te", "2e", 0.4241, 0.25, 0.3543], ["Te", "2e", 0.749, 0.25, 0.9994]], "relaxed_in": "r²SCAN+rVV10", "starting_structure": "a calculated one from the Alexandria database"}, "values": {"sites": {"Sn": {"Vzz_1e21_V_per_m2": -0.35, "asymmetry": 0.82}, "Sb": {"Vzz_1e21_V_per_m2": -1.64, "asymmetry": 0.03, "Vzz_axis": "at 25° to its shortest bond (to Te)", "isotope": "121Sb", "quadrupole_coupling_size_MHz": 21.5, "highest_NQR_line_MHz": 6.45}, "Te1": {"Vzz_1e21_V_per_m2": 8.46, "asymmetry": 0.12}, "Te2": {"Vzz_1e21_V_per_m2": -7.6, "asymmetry": 0.55}, "Te3": {"Vzz_1e21_V_per_m2": 8.51, "asymmetry": 0.49}}}, "ground_state": {"method": "r²SCAN+rVV10", "program": "dft", "energy_above_hull_meV_per_atom": 8, "magnetic_order": "none"}, "notes_on_the_results": {"notes": ["At Sb, a coarser mesh of k-points changes the gradient by 5%.", "By Löwdin's projections, Sb's p orbital along the axis of Vzz holds 0.93 electrons, and the two across it 0.93 each on average. These counts move charge from anions to cations, so they compare only between sites with like neighbours, and to about 0.03 electron. In our tests an imbalance of under 0.2 electron followed the gradient poorly.", "At Sn, Te1, Te2 and Te3, a coarser mesh of k-points may change the gradient by up to a quarter, or by 0.04 × 10²¹ V/m² where it is small.", "Where the asymmetry is near 1, Vzz's sign and axis say little."]}, "run_times": {"this_property": ["r²SCAN+rVV10 single point with electric field gradients, 2 runs (10 atoms): 27 s (600 k-points) and 57 s (1,260 k-points) on 16 vCPUs (AMD EPYC).", "r²SCAN+rVV10 single point (10 atoms, 270 k-points): 25 s on 16 vCPUs (AMD EPYC).", "Together these used 29 vCPU-minutes."]}}